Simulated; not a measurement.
{"formula": "AuIn3O6", "space_group": "P-1", "property": "relaxed structure and formation energy", "method": {"name": "r²SCAN", "program": "dft", "known_error": "On oxides and halides in our tests, it missed measured formation enthalpies by 0.07 eV per atom and volumes by 1% on average. Its competing phases and elements may have used any of our builds. Put on one zero, their energies agreed within 0.13 meV per atom in nine of ten, but about one magnetic run in fifty ended in another state."}, "notes": ["A learned potential took the relaxation's first steps, and DFT finished it. No distortion of lower symmetry was looked for, except any that an order of spins or orbitals brings, so the crystal may be unstable against one.", "The values with spin–orbit coupling rest on a further run, with no atom moved. All the others leave it out.", "The hull is built from a list of measured and predicted phases of these elements, in the same method. Most of those were relaxed by a learned potential and then loosely by DFT, which in a few left the potential's cell as it was.", "In our tests the cohesive energies of 22 transition metals missed by 0.4 eV per atom on average, and a compound carries its elements' errors in proportion.", "A label such as In1 counts that element's sites, in the structure's order.", "The formation energy is relative to fcc Au, tetragonal In and O₂ molecules.", "Our list of phases has no other structure of this formula, so none was compared.", "The gap of an oxide of Zn, Cd, In or tetravalent Sn in r²SCAN is often half the real one."], "structure": {"cell": {"a": 3.348, "b": 5.414, "c": 6.964, "alpha": 88.53, "beta": 78.33, "gamma": 89.06}, "sites": [["Au", "1a", 0, 0, 0], ["In", "1b", 0, 0, 0.5], ["In", "2i", 0.3833, 0.5277, 0.7626], ["O", "2i", 0.1162, 0.1949, 0.2223], ["O", "2i", 0.1775, 0.6717, 0.0938], ["O", "2i", 0.4715, 0.255, 0.5409]], "relaxed_in": "r²SCAN", "before_relaxation": {"source": "a calculated one, made by putting other elements into a structure from the Materials Project or the Crystallography Open Database and relaxing it with the learned potential PET-OMat", "space_group": "P-1", "cell": {"a": 3.406, "b": 5.476, "c": 7.06, "alpha": 88.22, "beta": 78.53, "gamma": 88.62}, "sites": [["Au", "1a", 0, 0, 0], ["In", "1b", 0, 0, 0.5], ["In", "2i", 0.3832, 0.5265, 0.7615], ["O", "2i", 0.1125, 0.1928, 0.2216], ["O", "2i", 0.1741, 0.6708, 0.0946], ["O", "2i", 0.4707, 0.2552, 0.5386]]}}, "values": {"formation_energy_eV_per_atom": -1.404, "energy_above_hull_meV_per_atom": 31, "cohesive_energy_eV_per_atom": 4.17, "band_gap_eV": 1.66, "gap_is_direct": false, "least_direct_gap_eV": 1.98, "density_g_per_cm3": 8.56, "volume_Å3_per_atom": 12.36, "magnetic_order": "none", "formation_energy_with_spin_orbit_eV_per_atom": -1.411, "band_gap_with_spin_orbit_eV": 1.64, "least_direct_gap_with_spin_orbit_eV": 1.97, "dimensions_of_bonding": 3, "is_polar": false, "nearest_neighbours_Å": {"Au–O": 2.0, "In–O": 2.14}, "neighbours": {"Au": "4 O at 2.00 Å [AuO₄ square, angles 84 to 96°]", "In1": "6 O (2 at 2.15, 2 at 2.18 and 2 at 2.20 Å) [InO₆ octahedron, angles 79 to 101°]", "In2": "7 O at 2.14 to 2.42 Å", "O1": "1 Au at 2.00 Å and 3 In (1 at 2.15, 1 at 2.22 and 1 at 2.29 Å)", "O2": "1 Au at 2.00 Å and 3 In (1 at 2.19, 1 at 2.22 and 1 at 2.42 Å)", "O3": "4 In at 2.14 to 2.36 Å"}, "shortest_distances_of_other_pairs_Å": {"Au–In": 3.19, "Au–Au": 3.35, "In–In": 3.35}, "lowest_mixture_of_other_formulas": [{"formula": "In2O3", "space_group": "Ia-3", "share_of_atoms": 0.667, "formation_energy_eV_per_atom": -1.851, "structure_is_from": "the Materials Project"}, {"formula": "Au3InO6", "space_group": "C2/m", "share_of_atoms": 0.333, "formation_energy_eV_per_atom": -0.602, "structure_is_from": "our own calculations"}], "energy_above_that_mixture_meV_per_atom": 31}, "notes_on_the_results": {"notes": ["Through its 4 O, Au shares edges with 2 In, and corners with 8 In. Through its 6 O, In1 shares edges with 6 In, and corners with 2 Au and 4 In (In–O–In 121 to 124°). Through its 7 O, In2 shares edges with 1 Au and 7 In, and corners with 3 Au and 2 In.", "No moments survive from a start with parallel spins.", "The band gap is indirect, from the zone-boundary point k = (0.5, 0, 0) to Γ. The least direct gap lies at Γ. Here k is in the reciprocal axes of the conventional cell."]}, "run_times": {"relaxation_and_ground_state": ["The learned potential PET-MAD, first guess at the structure, which DFT may not use (10 atoms): 11 s on 4 vCPUs (Intel Xeon).", "r²SCAN single point, 2 runs (10 atoms): 5 s (48 k-points) and 10 s (84 k-points, spin-polarised) on 4 vCPUs.", "r²SCAN single point (10 atoms, 330 k-points): 11 s on 16 vCPUs (Intel Xeon).", "r²SCAN relaxation (10 atoms, 84 k-points, 5 steps): 10 s on 4 vCPUs (AMD EPYC 9R45).", "r²SCAN single point with band energies (10 atoms, 84 k-points, bands at 251 k-points): 7 s on 16 vCPUs (AMD EPYC).", "r²SCAN single point with band energies (10 atoms, 84 k-points, bands at 14 k-points): 7 s on 4 vCPUs (AMD EPYC 9R45).", "r²SCAN+SOC single point with band energies (10 atoms, 48 k-points, bands at 12 k-points): 20 s on 4 vCPUs (Intel Xeon 6975P-C).", "Together these used 9.0 vCPU-minutes."]}}